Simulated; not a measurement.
{"formula": "LaRu3B2", "space_group": "P6/mmm", "property": "Raman spectrum", "method": {"name": "harmonic modes at Γ, from force constants by perturbation theory in r²SCAN", "program": "The DFT code, with our own scripts for the modes and their symmetries", "known_error": "In our tests on 8 metals, half of 23 measured Raman lines were met within 2.1%, but three were 13 to 15% off."}, "notes": ["Only a few kinds of bond are examined in naming a mode's motion, so it may also stretch others.", "The lines' areas aren't calculated.", "The k-points can move a metal's low modes far: in our tests a denser mesh raised one by half in one metal, and made a large imaginary one real in another."], "caution": "Some of these results are doubtful; see the notes after them.", "values": {"lines_allowed_by_symmetry": 1, "strongest_line_cm-1": 508, "strongest_line_percent_of_area": null, "strongest_line_efficiency_1e-9_per_cm_per_sr": null, "total_efficiency_1e-9_per_cm_per_sr": null, "lines": [{"frequency_cm-1": 508, "symmetry": "E2g", "kinetic_energy_and_motion": "B 100%; stretches Ru–B"}], "optical_modes_by_where_symmetry_allows_them": {"Raman": "E2g", "infrared": "2A2u + 3E1u", "neither Raman nor infrared": "B1g + B1u + B2u + E2u"}}, "structure": {"cell": {"a": 5.582, "c": 3.018}, "sites": [["La", "1a", 0, 0, 0], ["Ru", "3g", 0.5, 0, 0.5], ["B", "2c", "1/3", "2/3", 0]], "relaxed_in": "r²SCAN", "starting_structure": "a measured one from the Crystallography Open Database"}, "ground_state": {"method": "r²SCAN", "program": "dft", "energy_above_hull_meV_per_atom": 50, "magnetic_order": "none"}, "notes_on_the_results": {"notes": ["In r²SCAN the crystal has no gap, so any laser would be in resonance.", "A separate calculation of its harmonic spectrum, by frozen waves, found no imaginary mode at its own wavevectors."]}, "run_times": {"this_property": ["r²SCAN DFPT Γ-point phonons with their ground state (6 atoms, 1,296 k-points): 3.9 min on 16 vCPUs (AMD EPYC)."]}}